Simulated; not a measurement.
{"series": "Loss of Cl from M(NtBu)Cl3 as a radical, in the gas", "what_changes": "the central atom, M", "about": "These values are gathered from the members' own records, and the series may have further members that aren't given here. A pair of members is compared in the methods that have both. The methods disagree on it if two put it in opposite orders, each by more than any stated margin, and it's otherwise too close to tell if one is within that margin. Signs are counted likewise. A percentage is null where the mean size is within the margin. Agreement between methods doesn't show that they're right.", "quantities": [{"quantity": "the reaction's enthalpy at 298 K, in kJ/mol", "methods_and_checks": ["Single points, in Gaussian bases, on PBE0-D3(BJ) structures, with shared vibrational and spin–orbit terms. CCSD(T) is in a triple-zeta basis, with MP2's correction to quadruple zeta. A member may never have been made. The check that follows covers only the members that are marked as within it. On 30 measured transition metals' bond enthalpies (nearly all to F, Cl or methyl, and none of them to Zr or Hf), ωB97M-V is off by a mean of 18 kJ/mol (4.8%), and passes the marks that were set beforehand."], "members": [{"member": "V(NtBu)Cl3", "note": "It's within the check.", "ωB97M-V": 318.2, "PBE0-D3(BJ)": 333.8, "r²SCAN-D4": 371.6, "ωB97M(2)": 379.8, "CCSD(T)": 342.7}, {"member": "Nb(NtBu)Cl3", "ωB97M-V": 439.8, "PBE0-D3(BJ)": 444.9, "r²SCAN-D4": 454.8, "ωB97M(2)": 446.3, "CCSD(T)": 438.0}, {"member": "Ta(NtBu)Cl3", "note": "It's within the check.", "ωB97M-V": 472.4, "PBE0-D3(BJ)": 474.0, "r²SCAN-D4": 479.9, "ωB97M(2)": 476.7, "CCSD(T)": 470.5}], "agreement": {"margin": 4.0, "all methods": {"on_each_member's_sign": {"agree": 3, "disagree": 0}, "on_each_pair's_order": {"agree": 3, "disagree": 0}}, "PBE0-D3(BJ) against ωB97M-V": {"on_each_member's_sign": {"agree": 3, "disagree": 0}, "on_each_pair's_order": {"agree": 3, "disagree": 0}, "mean_difference": 7.43, "mean_absolute_difference_as_percent_of_the_mean_size": 1.8, "mean_absolute_difference_in_changes_between_members_as_percent_of_their_mean_size": 9.1}, "r²SCAN-D4 against ωB97M-V": {"on_each_member's_sign": {"agree": 3, "disagree": 0}, "on_each_pair's_order": {"agree": 3, "disagree": 0}, "mean_difference": 25.3, "mean_absolute_difference_as_percent_of_the_mean_size": 6.2, "mean_absolute_difference_in_changes_between_members_as_percent_of_their_mean_size": 29.8}, "ωB97M(2) against ωB97M-V": {"on_each_member's_sign": {"agree": 3, "disagree": 0}, "on_each_pair's_order": {"agree": 3, "disagree": 0}, "mean_difference": 24.1, "mean_absolute_difference_as_percent_of_the_mean_size": 5.9, "mean_absolute_difference_in_changes_between_members_as_percent_of_their_mean_size": 37.2}, "CCSD(T) against ωB97M-V": {"on_each_member's_sign": {"agree": 3, "disagree": 0}, "on_each_pair's_order": {"agree": 3, "disagree": 0}, "mean_difference": 6.93, "mean_absolute_difference_as_percent_of_the_mean_size": 2.3, "mean_absolute_difference_in_changes_between_members_as_percent_of_their_mean_size": 17.1}}}, {"quantity": "the length of the bond that breaks, in Å", "methods_and_checks": ["Relaxed in PBE0-D3(BJ), in the DFT code. On 33 measured gas-phase bond lengths, PBE0-D3(BJ) is off by a mean of 0.009 Å (0.5%), and passes the marks that were set beforehand."], "members": [{"member": "V(NtBu)Cl3", "PBE0-D3(BJ)": 2.152}, {"member": "Nb(NtBu)Cl3", "PBE0-D3(BJ)": 2.295}, {"member": "Ta(NtBu)Cl3", "PBE0-D3(BJ)": 2.286}]}]}